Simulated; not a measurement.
{"material": "amorphous Ge₃₉S₆₁", "nominal_atomic_percent": {"Ge": 39.0, "S": 61.0}, "how_its_cells_were_made": "A learned potential (a NEP) cooled 6 melts of about 100 atoms (starting temperature 1200 K) at 0.7 K/ps, under 0.3 GPa, and another, PET-MAD, annealed them. VASP, in r²SCAN+rVV10 without spin, then relaxed each glass's atoms and volume at 0 K. The melts were cooled under a load, which was chosen to bring six trial glasses near their measured densities. So fast a quench leaves more disorder than a real glass has, and the composition may really crystallise or unmix.", "cell": "Number 2 of 6. One cell's values scatter about the glass's.", "atoms_in_the_cell": {"Ge": 39, "S": 61}, "structure": {"method": "A learned potential's quench, last relaxed in r²SCAN+rVV10 by our DFT code.", "cubic_cell_side_angstrom": 13.704, "positions_angstrom": {"Ge": [[1.24, 0.24, 11.51], [11.35, 9.84, 5.4], [6.41, 6.13, 9.61], [10.33, 9.99, 2.0], [8.96, 10.09, 12.38], [1.92, 6.0, 2.5], [0.21, 3.33, 4.73], [3.41, 9.21, 13.06], [13.28, 11.28, 9.11], [9.63, 5.23, 12.17], [3.7, 4.35, 9.32], [3.44, 8.12, 2.16], [1.28, 2.41, 8.72], [0.82, 8.02, 10.97], [9.47, 12.34, 11.61], [10.97, 13.26, 6.17], [7.01, 10.91, 9.58], [1.25, 3.22, 0.32], [7.93, 4.63, 6.66], [4.89, 9.7, 3.59], [2.97, 13.38, 0.26], [2.73, 12.88, 5.75], [9.56, 7.16, 9.77], [8.52, 1.81, 11.62], [7.02, 6.92, 4.22], [6.89, 4.1, 2.75], [1.97, 5.49, 6.38], [11.67, 7.92, 13.11], [1.24, 0.4, 3.29], [8.59, 1.74, 4.52], [10.42, 4.71, 4.33], [2.72, 10.61, 10.14], [5.98, 13.02, 4.14], [11.66, 0.67, 9.91], [13.04, 6.04, 2.03], [6.42, 1.78, 8.66], [11.89, 12.65, 3.88], [5.89, 10.86, 6.84], [0.2, 8.36, 7.36]], "S": [[10.34, 6.37, 0.28], [4.52, 0.62, 5.07], [10.13, 4.6, 6.52], [9.23, 0.96, 6.47], [4.15, 10.02, 5.75], [7.5, 0.58, 3.0], [5.0, 8.14, 0.48], [13.35, 1.87, 10.78], [3.87, 11.16, 12.15], [2.81, 4.94, 0.79], [0.15, 6.97, 9.11], [5.0, 4.99, 10.96], [8.7, 5.76, 3.15], [10.24, 2.7, 3.34], [8.48, 9.58, 0.78], [13.12, 3.8, 1.68], [9.16, 3.33, 13.16], [9.84, 1.91, 9.77], [11.65, 12.68, 11.37], [11.72, 8.24, 6.9], [1.08, 10.34, 7.52], [7.16, 6.68, 6.41], [12.42, 0.33, 7.78], [13.09, 10.84, 4.43], [10.3, 8.65, 3.78], [7.07, 9.05, 3.78], [5.38, 11.63, 2.5], [10.05, 12.09, 2.67], [1.1, 1.06, 5.41], [7.51, 4.08, 8.74], [10.27, 11.23, 6.78], [2.98, 7.73, 11.37], [7.3, 11.98, 5.59], [12.13, 9.69, 0.7], [2.12, 12.12, 3.57], [6.43, 1.84, 11.02], [0.31, 4.18, 7.08], [1.75, 4.05, 10.26], [2.43, 1.68, 1.94], [7.93, 6.56, 11.47], [8.6, 12.47, 9.57], [1.31, 7.48, 5.62], [1.51, 12.75, 9.59], [13.51, 6.83, 12.58], [5.4, 5.8, 3.27], [7.25, 9.45, 7.93], [12.85, 0.31, 2.47], [6.94, 3.2, 5.18], [6.94, 9.76, 11.49], [4.19, 2.48, 8.23], [10.92, 5.37, 10.42], [5.2, 11.95, 8.73], [2.4, 4.43, 4.43], [10.64, 8.89, 11.3], [0.68, 12.93, 13.34], [3.65, 6.01, 7.74], [0.45, 10.16, 11.22], [1.94, 9.41, 1.01], [3.16, 1.09, 12.0], [8.72, 0.1, 13.06], [12.31, 5.77, 4.32]]}}, "density": {"method": "The volume that VASP's r²SCAN+rVV10 gave after the learned potential's quench.", "known_error": "It was about 4% under the measured density in 32 chalcogenide glasses and films.", "g_per_cm3": 3.09}, "thermal_conductivity": {"method": "Calculated by the harmonic theory of Allen and Feldman, in r²SCAN+rVV10 without spin, by our plane-wave PAW DFT code. That relaxed the cell's atoms again at its volume, to 0.003 eV/Å, and found its force constants by perturbation theory, at 300 eV and Γ. They were interpolated to 4×4×4 wavevectors, with the long-ranged forces of the Born charges. A mode's diffusivity sums its couplings to the others by the heat flux, and we gave that sum's delta function a Gaussian's standard deviation of 0.59 meV, which is four spacings of the lower half of the modes. The modes have Bose–Einstein statistics, and the structure is frozen at every temperature. Anharmonicity, the long free paths of sound waves, any electrons' heat and a film's interfaces are left out.", "known_error": "It usually reads low, and it failed its check on changes. For about 35 chalcogenide glasses and films at room temperature, it gave a median of about 0.75 of the measured value, and 0.6 to 1.15 for eight in ten. Most bulk selenides read about 0.7, as did Ge₂Sb₂Te₅, the best-measured film, while one laboratory's films and two Te-rich glasses mostly read high. It followed the changes among bulk Ge–Ga–Se glasses, but among like tellurides it did worse than assuming none. Other temperatures are unchecked, and many such glasses soften or crystallise below 600 K.", "at_300_k_w_per_m_k": 0.231, "along_x_y_and_z_at_300_k_w_per_m_k": [0.216, 0.264, 0.212], "by_temperature_w_per_m_k": {"100 K": 0.184, "150 K": 0.207, "200 K": 0.219, "250 K": 0.226, "300 K": 0.231, "400 K": 0.236, "500 K": 0.238, "600 K": 0.24}}, "dielectric_response": {"method": "Perturbation theory in r²SCAN+rVV10 by our DFT code, on one shifted k-point, with the ions' part from the harmonic modes at Γ. One soft mode can dominate that part in a cell.", "known_error": "These weren't checked against measurements, and defect levels in a quenched cell's gap can inflate them. In 99 chalcogenide cells the electronic constant was a median 6% above that of a method in VASP, and the static one 9%.", "electronic_dielectric_constant": 5.9, "static_dielectric_constant": 11.4, "mean_born_charges_e": {"Ge": 2.45, "S": -1.57}}, "run_times": ["r²SCAN+rVV10 relaxation, perturbation theory with a field and Allen–Feldman sums in our DFT code (100 atoms): 595 s on 16 vCPUs (AMD EPYC)."]}